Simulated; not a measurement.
{"formula": "Ni2HfSb", "space_group": "P6_3/mmc", "property": "dilute substitutional solute", "of": {"solute": "Pt"}, "method": {"name": "r²SCAN supercell, relaxed in a fixed cell and corrected for its strain", "program": "dft", "known_error": "In pure non-magnetic metals, plain r²SCAN missed 22 measured heats of solution by 0.13 eV on average and up to 0.5, 32 changes of volume by 0.6 Å³ and up to 3.8, with transition metals' the worst, and 18 bindings with a vacancy by 0.07 eV and up to 0.2, and all three heats at saturation were 0.3 to 0.7 eV too high; no compound was checked."}, "notes": ["One atom of Pt took the place of one of Ni or Sb or Hf in a supercell of 64 atoms that repeats every 11.0 Å, and the atoms were relaxed in the fixed cell. Each of three unlike sites was calculated.", "The values leave out spin–orbit coupling."], "caution": "The crystal's structure or ground state is in some doubt; see the notes after the results.", "values": {"replaces": "Ni", "heat_of_solution_from_its_element_eV": -0.5, "chemical_potential_of_the_replaced_atom_for_that_heat_from_its_element_eV": -0.07, "heat_of_solution_at_saturation_eV": 0.57, "change_of_volume_Å3_per_solute_atom": 7.4}, "structure": {"cell": {"a": 4.178, "c": 8.232}, "sites": [["Ni", "4f", "1/3", "2/3", 0.5966], ["Hf", "2c", "1/3", "2/3", 0.25], ["Sb", "2a", 0, 0, 0]], "relaxed_in": "r²SCAN", "starting_structure": "a calculated one from the Materials Project"}, "ground_state": {"method": "r²SCAN", "program": "dft", "energy_above_hull_meV_per_atom": 50, "magnetic_order": "none"}, "notes_on_the_results": {"notes": ["Its heat of solution on Ni is −0.50 eV, counted from fcc Pt (space group Fm-3m), so dissolving it gives off heat. By these energies the host lies above a mixture of other phases, and so can't grow in equilibrium. The conditions that those would set stand in for its growth, with a chemical potential, counted from the element at 0 K, of −0.07 eV for Ni. The heat would be −0.14 eV on Sb and 0.81 eV on Hf. At saturation the heat on Ni is 0.57 eV, with chemical potentials, counted from the elements at 0 K, of −1.07 eV for Pt and −0.07 eV for Ni, in equilibrium with solid HfNi₃ from the Materials Project and solid HfNi₂Pt (structure by analogy). That heat depends on how stable solid HfNi₂Pt really is, for which only a predicted structure was used. The higher the heat at saturation, the less dissolves. The host lies 50 meV per atom above its competing phases of other formulas, and is taken as level with them for the chemical potentials, which is a convention: setting them by the host and some of those phases could move a heat by many times that much.", "With the Pt on Ni, relaxing moves the nearest atoms: 4 Ni by between 0.01 Å inwards and 0.13 Å outwards; 3 Sb by 0.12 Å outwards; 4 Hf by 0.05 Å outwards on average. The Pt ends 0.05 Å off the site, and as nearest neighbours has 4 Ni at 2.61 to 2.91 Å, 3 Sb at 2.67 Å and 4 Hf at 2.76 to 2.92 Å. By the cell's stress and the host's bulk modulus, each atom of Pt would swell the crystal by 7.4 Å³, or 47% of a mean atom's volume. For the fixed cell's strain, 0.02 eV has been taken off its energy there. The Pt has next to no moment.", "On Sb the Pt would change the volume by −2.6 Å³, and has 6 Ni at 2.57 Å and 6 Hf at 3.02 Å. On Hf it would change the volume by −2.4 Å³, and has 8 Ni at 2.76 to 2.88 Å and 6 Sb at 3.07 to 3.12 Å.", "No site between the atoms was calculated. Each cell was relaxed again after the Pt had been pushed 0.3 Å off its place, so that no symmetry could hold it. That gained no more than 0.02 eV. A lower form may still have been missed. Zero-point motion and the entropy of vibrations are left out.", "The remaining notes are on the crystal's structure and ground state.", "Learned potentials relaxed some other structures of this formula and put them higher, and DFT didn't calculate them, so one may still be lower."]}, "run_times": {"this_property": ["Choice of a supercell: 3 s on 16 vCPUs (Intel Xeon).", "r²SCAN single point, 3 runs (8 atoms, 1,152 k-points): 28 to 42 s each on 4 vCPUs, summing to 99 s.", "r²SCAN single point, 6 runs (64 atoms): from 54 s (16 k-points, spin-polarised) to 5.1 min (144 k-points) on 16 vCPUs, summing to 15 min.", "r²SCAN relaxation in a fixed cell, 9 runs (64 atoms, 16 k-points): from 36 s (4 steps) to 3.5 min (5 steps) on 16 vCPUs, summing to 14 min.", "Together these used 8.0 vCPU-hours.", "Its runs, timed or not, include those on the perfect crystal, but not any shared ones behind its elements' energies and its competing phases."]}}